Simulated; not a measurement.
{"formula": "PbZrO3", "space_group": "Amm2", "property": "Raman spectrum", "method": {"name": "harmonic modes at Γ, from force constants, Born charges and Raman tensors by perturbation theory in r²SCAN, with Placzek's formula for a powder's areas at 532 nm and 300 K, off resonance", "program": "The DFT code, with our own scripts for the modes, their symmetries and their areas", "known_error": "In our tests on 40 insulators, half of 110 measured Raman lines were met within 1.4%, and nine in ten within 7%; none of those crystals had an imaginary mode at Γ."}, "notes": ["Strongest means of largest area. Widths aren't calculated, and a narrow line may stand taller.", "A mode whose frequency is imaginary or zero has no Raman strength.", "Only a few kinds of bond are examined in naming a mode's motion, so it may also stretch others.", "A negative frequency is an imaginary one.", "Wavevectors q are in the reciprocal axes of the conventional cell.", "The vibrations are calculated without spin–orbit coupling, which can shift them with such heavy atoms.", "The remaining notes are on the crystal's structure and ground state.", "A real form can lie above another if it is made at high pressure or temperature. DFT can also misrank two forms, as r²SCAN puts rutile above anatase, and hcp Co above bcc.", "The gap in r²SCAN is typically 20 to 30% too narrow, by our tests.", "With spin–orbit coupling a gap in r²SCAN is usually too narrow, so it needn't be nearer the real one than the gap without."], "caution": "Some of these results are doubtful; see the notes after them.", "structure": {"cell": {"a": 4.134, "b": 5.894, "c": 6.024}, "sites": [["Pb", "2a", 0, 0, 0], ["Zr", "2b", 0.5, 0, 0.4408], ["O", "2a", 0, 0, 0.389], ["O", "4e", 0.5, 0.2342, 0.1516]], "relaxed_in": "r²SCAN", "starting_structure": "a calculated one from the Materials Project"}, "values": {"lines_allowed_by_symmetry": 12, "strongest_line_cm-1": null, "strongest_line_percent_of_area": null, "strongest_line_efficiency_1e-9_per_cm_per_sr": null, "total_efficiency_1e-9_per_cm_per_sr": null, "lines": [{"frequency_cm-1": -79, "symmetry": "B1", "area_percent_of_strongest": null, "kinetic_energy_and_motion": "O 53%, Pb 34%"}, {"frequency_cm-1": 76, "symmetry": "B2", "area_percent_of_strongest": null, "kinetic_energy_and_motion": "O 42%, Pb 37%, Zr 21%"}, {"frequency_cm-1": 145, "symmetry": "A1", "area_percent_of_strongest": null, "kinetic_energy_and_motion": "Zr 46%, Pb 39%"}, {"frequency_cm-1": 192, "symmetry": "B2", "area_percent_of_strongest": null, "kinetic_energy_and_motion": "O 94%"}, {"frequency_cm-1": 205, "symmetry": "B1", "area_percent_of_strongest": null, "kinetic_energy_and_motion": "Zr 57%, O 37%"}, {"frequency_cm-1": 209, "symmetry": "A2", "area_percent_of_strongest": null, "kinetic_energy_and_motion": "O 100%"}, {"frequency_cm-1": 219, "symmetry": "B2", "area_percent_of_strongest": null, "kinetic_energy_and_motion": "O 55%, Zr 43%"}, {"frequency_cm-1": 260, "symmetry": "A1", "area_percent_of_strongest": null, "kinetic_energy_and_motion": "O 77%, Zr 23%"}, {"frequency_cm-1": 310, "symmetry": "A1", "area_percent_of_strongest": null, "kinetic_energy_and_motion": "O 97%"}, {"frequency_cm-1": 496, "symmetry": "B2", "area_percent_of_strongest": null, "kinetic_energy_and_motion": "O 96%; stretches Zr–O"}, {"frequency_cm-1": 537, "symmetry": "B1", "area_percent_of_strongest": null, "kinetic_energy_and_motion": "O 96%; stretches Zr–O"}, {"frequency_cm-1": 555, "symmetry": "A1", "area_percent_of_strongest": null, "kinetic_energy_and_motion": "O 97%; stretches Zr–O"}], "optical_modes_by_where_symmetry_allows_them": {"Raman": "A2", "Raman and infrared": "4A1 + 3B1 + 4B2"}, "mean_electronic_permittivity": 5.49}, "measured": ["Measured on PbZrO3 (Pbam): electronic permittivity 4.8."], "ground_state": {"method": "r²SCAN", "program": "dft", "energy_above_hull_meV_per_atom": 41, "magnetic_order": "none"}, "notes_on_the_results": {"notes": ["By the unsettled areas, the line of largest area above 50 cm⁻¹, at 145 cm⁻¹ and of symmetry A1, has an efficiency of 324 × 10⁻⁹ per cm and steradian, and 30% of the area of all the transverse lines above 50 cm⁻¹. Together, they have 1088 × 10⁻⁹ per cm and steradian.", "No strongest line or area counts as a value, since the structure is unstable as calculated.", "In the vibration at 145 cm⁻¹, with the largest move of an atom taken as 0.1 Å, the first-order changes of length include +0.06 to +0.10 Å for Pb–O (2.34 to 2.65 Å long, and changing most at 2.34).", "An imaginary frequency means that in r²SCAN the crystal would distort along that vibration. Moving the atoms along the vibration at 79i cm⁻¹ would lower the space group to Cm.", "Polar modes are given at their transverse frequencies, with only the Raman area that is scattered within about 15 cm⁻¹ of those. Their longitudinal and oblique waves scatter at other frequencies, up to 679 cm⁻¹, and are left out of the lines, the total and the shares.", "Its harmonic spectrum, by frozen waves, has a mode of 100i cm⁻¹ at q = (1/2, 0, 1), so the crystal may distort at 0 K, and all of this is for the undistorted structure.", "The remaining notes are on the crystal's structure and ground state.", "Another structure of this formula, a measured one (COD 2003071) in space group Pbam, lies 8 meV per atom below the crystal."]}, "run_times": {"this_property": ["r²SCAN DFPT Γ-point phonons, permittivity and Born charges with their ground state (5 atoms, 128 k-points, further k-points of its own for the field's response): 40 s on 4 vCPUs (Intel Xeon).", "r²SCAN DFPT Raman tensors and χ⁽²⁾ with their ground state (5 atoms, 4×4×4 k-mesh, 7×7×7 k-mesh for the density and further k-points of its own for the field's response): 21 s on 16 vCPUs (AMD EPYC).", "Together these used 8.3 vCPU-minutes."]}}